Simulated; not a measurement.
{"step": "CH3N(C)CH2CNC* → CH3N(C)CH2C* + CN*", "face": "Ni(111)", "about": "Part of a network of reactions for the thermal atomic layer deposition of Ni on itself. The slab was cut from the crystal at rev-vdW-DF2's lattice (a = 3.497 Å), and is 6.1 Å thick, with its lowest 50% of atoms held. It's a magnet in rev-vdW-DF2, with up to 0.7 μB on an atom, and the learned potentials that proposed its structures take no spin. In rev-vdW-DF2's tests of this slab with Cl, CO and an adatom, a finer k-mesh than the energies' moved an energy of adsorption by up to 0.01 eV (0.8%), a wider cell (where the site was the same) by 0.007 eV (0.4%), and more held layers by 0.01 eV (0.6%), where the percentages are of those energies' mean size. r²SCAN+rVV10 makes the clean slab a stronger magnet than rev-vdW-DF2 does (0.81 μB an atom against 0.65), and can stand apart on it: counted from CH₄ and H₂, it puts a C atom 0.48 eV higher, against at most 0.13 on the pure metals without spin.", "method": "Plane-wave PAW DFT in our DFT code. rev-vdW-DF2 made the structures and vibrations, from starts that learned potentials proposed, and r²SCAN+rVV10, optB88-vdW and RPBE are single points on those structures. optB88-vdW is close kin to rev-vdW-DF2, so their agreement shows little, and RPBE has no dispersion, so it binds large fragments too weakly. A star marks what is adsorbed. Each fragment is alone in its cell on a clean face, where a film that grows is crowded and rough. Energies are electronic, with no zero-point energy unless they say so. The slab is Ni64, with its lowest 32 atoms held, in a cell of 0.85 nm² by 22.5 Å, with a dipole correction. Its k-mesh is 2×2 shifted for structures and 3×3 shifted for energies, which are extrapolated from a Gaussian smearing of 0.2 eV. Each energy had a search for lower electronic states. rev-vdW-DF2's also tested for a magnet, and the other methods have spin only where it found one. Wavenumbers are with the slab held still, so by the reduced mass the stretch of a bond to one of its atoms is too low, by up to about half where that atom is much the lighter. Reactants and products are each at their lowest found, and apart, from runs that aren't among those timed here. Atoms count as bonded within 1.22 times the sum of their covalent radii plus 0.1 Å, and hollows of different stacking aren't told apart.", "search": "The learned potential PET-MAD began 18 scans and 40 guesses with the bonds half made, and refined the lowest, which it also tried at 24 other places. Another learned potential climbed from 32 copies of the lowest tops. DFT tried 4 of the lowest paths, and a lower one may exist. Moves between sites and conformers are taken to be faster than the step. One calculator jumped between all these structures, which is the likely cause of any warning on its trajectory's energy.", "known_errors": ["Against 15 barriers of small molecules on Ru, Rh, Ir and NiAl, derived from measurements (three are those of functionals that match molecular beams, one of them RPBE), the mean absolute error was 0.41 eV (46% of the mean size) in rev-vdW-DF2, 0.50 (55%) in r²SCAN+rVV10, 0.35 (39%) in optB88-vdW and 0.16 (18%) in RPBE. On average rev-vdW-DF2 put the 7 from the gas 0.56 eV (77%) too low, the 5 splittings on the surface 0.29 eV (31%) too low and the 3 recombinations 0.28 eV (22%) too high. In rev-vdW-DF2, 29 differences between them of over 0.2 eV (0.87 on average) were 58% off, and 86% had the right sign. So rev-vdW-DF2 missed our pass mark (0.2 eV and 25%, with differences under 50% off and 85% right in sign). RPBE met it. Trends between faces are barely tested. No measured case had a halogen, a precursor or a large ligand, or was on Mo or a silicide.", "A random 162 steps were searched again on PET-MAD alone, about three times as hard and from another seed. In rev-vdW-DF2 its top was over 0.1 eV lower (about 14% of a typical barrier) in 24, and that much higher in 11. Only 10 of the lower ones were converged saddles that lead to the products, and those were at most 0.5 eV lower.", "As a test of the program alone, VASP made r²SCAN+rVV10 single points on the same structures for 1099 steps of smaller fragments without spin. Its barriers differed from our DFT code's by a mean 0.004 eV (0.6% of their mean size), and by at most 0.03."], "outcome": "The top is a saddle that was converged on DFT's forces, with a negative curvature along its mode. DFT relaxations from its two sides gave the structures before and after it. Those could stop at 0.05 eV/Å, so either may be a shelf and no true minimum.", "top_above_the_reactants_eV": {"rev-vdW-DF2": 0.45, "r²SCAN+rVV10": 0.45, "optB88-vdW": 0.45, "RPBE": 0.45, "range": "0.00 eV, 0% of their mean size (0.00 eV without RPBE)"}, "reaction_energy_eV": {"rev-vdW-DF2": -0.39, "r²SCAN+rVV10": -0.54, "optB88-vdW": -0.38, "RPBE": -0.41, "range": "0.16 eV, 37% of their mean size (0.16 eV without RPBE)", "signs": "agree"}, "rates": {"about": "By transition-state theory, at kT/h over the highest in free energy of the top and the two sides, with no tunnelling, diffusion or count of equivalent paths. Where two fragments meet, a constant is per site, and is to be multiplied by both coverages. The adsorbate's atoms vibrate harmonically on a rigid slab, with imaginary modes and those under 50 cm⁻¹ raised to that, which understates the entropy of what is loosely bound.", "°C": [200, 300, 400], "forward": {"rev-vdW-DF2_zero_point_change_to_the_top_eV": -0.06, "rev-vdW-DF2_prefactor_over_the_top_at_300_°C_per_s": "1.3e+13", "log10_rate_constant_per_s": {"rev-vdW-DF2": [8.8, 9.6, 10.2], "r²SCAN+rVV10": [8.8, 9.6, 10.2], "optB88-vdW": [8.8, 9.6, 10.2], "RPBE": [8.8, 9.6, 10.2], "range": [0.0, 0.0, 0.0], "range_without_RPBE": [0.0, 0.0, 0.0]}}, "backward": {"rev-vdW-DF2_zero_point_change_to_the_top_eV": -0.02, "rev-vdW-DF2_prefactor_over_the_top_at_300_°C_per_s": "7.9e+12", "log10_rate_constant_per_s": {"rev-vdW-DF2": [4.0, 5.6, 6.7], "r²SCAN+rVV10": [2.5, 4.3, 5.6], "optB88-vdW": [4.2, 5.7, 6.8], "RPBE": [3.8, 5.4, 6.6], "range": [1.7, 1.4, 1.2], "range_without_RPBE": [1.7, 1.4, 1.2]}}}, "in_rev-vdW-DF2": {"apart": {"CH3N(C)CH2CNC*": "C to 3 Ni (×2); N to 1 Ni; C to 2 Ni", "CH3N(C)CH2C*": "C to 3 Ni (×2)", "CN*": "C to 3 Ni; N to 3 Ni"}, "along_the_path": {"before": {"eV_against_the_top_on_the_structures_mesh": -0.46, "parting_N2–C3_Å": 1.38, "bonded": "C to 3 Ni (×2); N to 1 Ni; C to 2 Ni"}, "top": {"eV_against_the_top_on_the_structures_mesh": 0.0, "parting_N2–C3_Å": 1.83, "bonded": "C to 3 Ni (×3); N to 1 Ni"}, "after": {"eV_against_the_top_on_the_structures_mesh": -0.78, "parting_N2–C3_Å": 3.23, "bonded": "C to 3 Ni (×3)"}}, "at_the_top": {"bonds_to_the_slab_Å": {"C1–Ni(s)": [1.83, 1.96, 2.02], "N2–Ni(s)": [2.2], "C3–Ni(s)": [1.87, 1.96, 2.01], "C8–Ni(s)": [1.81, 1.87, 1.91]}, "own_bonds_Å": {"C1–N2": 1.24, "N2–C3": 1.83, "C3–C4": 1.52, "C4–N7": 1.46, "N7–C8": 1.33, "N7–C9": 1.46}, "bader_charge_e": -0.99, "bader_charges_e": {"C1": 0.36, "N2": -1.04, "C3": -0.25, "C4": 0.37, "N7": -1.12, "C8": 0.14, "C9": 0.34}, "work_function_eV": {"clean": 5.33, "with_it": 4.22}, "d_band_centre_of_the_bonded_atoms_when_clean_eV": -1.46, "moment_of_the_cell_μB": {"clean": 41.45, "with_it": 37.83}, "largest_move_of_a_slab_atom_Å": 0.18, "wavenumbers_cm-1": "422i 65 120 131 147 171 240 250 260 334 362 382 404 422 464 540 663 891 912 1026 1079 1086 1155 1188 1232 1376 1392 1426 1429 1496 1578 2903 2929 2940 2985 3045", "structure_Å": "C1 0.00 0.00 1.32; N2 0.40 -0.83 2.15; C3 1.43 -2.16 1.42; C4 1.80 -2.79 2.75; H5 2.41 -2.10 3.36; H6 0.88 -3.02 3.32; N7 2.55 -4.03 2.51; C8 2.55 -4.45 1.25; C9 3.28 -4.67 3.59; H10 2.60 -4.91 4.42; H11 3.72 -5.59 3.20; H12 4.08 -4.00 3.96; Ni(s) 0.05 -1.64 0.13; Ni(s) -1.19 0.65 0.08; Ni(s) 1.32 0.67 0.03; Ni(s) 1.31 -3.66 0.09; Ni(s) 2.57 -1.51 0.10; Ni(s) 2.55 -5.84 0.09; Ni(s) 3.82 -3.68 0.04"}}, "run_times": ["a search for a fragment's poses with the learned potential PET-MAD (76 atoms): 620 s on 16 vCPUs (AMD EPYC).", "a search for a step's saddles with the learned potential PET-MAD (76 atoms): 550 s on 16 vCPUs (Intel Xeon).", "rev-vdW-DF2 search for a saddle and its ends in our DFT code, with the learned potential PET-MAD choosing the steps, 2 runs (76 atoms): 593 to 1,005 s each on 16 vCPUs (AMD EPYC).", "rev-vdW-DF2 relaxation of a slab in our DFT code (64 atoms): 78 s on 16 vCPUs (AMD EPYC).", "rev-vdW-DF2 single point on a slab in our DFT code, with a search for lower electronic states, 3 runs (64 to 76 atoms): 145 to 199 s each on 16 vCPUs (AMD EPYC, Intel Xeon).", "r²SCAN+rVV10 single point on a slab in our DFT code, with a search for lower electronic states, 2 runs (64 to 76 atoms): 514 to 550 s each on 16 vCPUs (AMD EPYC, Intel Xeon).", "optB88-vdW single point on a slab in our DFT code, with a search for lower electronic states, 2 runs (64 to 76 atoms): 158 to 255 s each on 16 vCPUs (AMD EPYC).", "RPBE single point on a slab in our DFT code, with a search for lower electronic states, 2 runs (64 to 76 atoms): 264 to 316 s each on 16 vCPUs (Intel Xeon).", "searches for saddles and their ends with a learned potential, and not DFT (76 atoms): 23 s on one shared H100.", "rev-vdW-DF2 force constants of an adsorbate by finite differences in our DFT code, 2 runs (76 atoms): 736 to 1,074 s each on 16 vCPUs (AMD EPYC, Intel Xeon)."]}